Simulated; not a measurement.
{"formula": "Si3N4", "space_group": "P6_3/m", "property": "point defect", "of": {"defect": "interstitial Au"}, "method": {"name": "HSE06 supercell at one k-point, with the atoms relaxed from where r²SCAN left them after a search in PBEsol, and corrected for its size, with r²SCAN's changes of energy in a larger supercell of 168 atoms", "program": "VASP 6.6.1, with our DFT code for the band gap and the permittivities, and pydefect 0.10.1 for the correction", "known_error": "Twelve levels of V to Ni in five semiconductors, none an oxide or halide, lay 0.2 eV too near the valence band on average and up to 0.75; those tests had no larger supercell, no relaxation in the hybrid and no 4d or 5d guest. This method failed a later check on impurities of many sorts, though it would have passed without the cases in Ge. It missed 11 of 52 measured levels, and we allowed at most a fifth. With each missed one put at a band edge, it was off by 17% of the gap on average, and a guess of mid-gap by 24%. That leaves out 54 more, which it hadn't settled or hadn't been run for. Of the 33 in hosts other than Ge it missed 2, and was off by 9%, against that guess's 24%."}, "notes": ["Where Au has a partly filled d or f shell, its levels are less sure, since its starting structures and spins come from semilocal functionals, and a hybrid too can misplace such a shell.", "Each charge's spin was chosen at a k-point that splits degenerate levels, and in PBEsol unless another came close there, so a higher one may be the true one. Only its likeliest places were calculated, so a lower one may have been missed. Only the nearest neighbours are listed, so longer bonds may be left out.", "Spin–orbit coupling is left out, though it is strong in the 5d shell of Au, so any level or spin that involves that shell is less sure.", "The remaining notes are on the crystal's structure and ground state.", "The gap in r²SCAN is typically 20 to 30% too narrow, by our tests."], "caution": "Some of these results are doubtful; see the notes after them.", "values": {"host_band_gap_eV": 5.77, "stable_charges": [1, 0, -1], "transition_levels": [{"charges": "+1/0", "above_valence_band_eV": 3.32, "below_conduction_band_eV": 2.45}, {"charges": "0/-1", "above_valence_band_eV": 3.48, "below_conduction_band_eV": 2.28}], "capture_of_a_carrier": {"charge_before": 0, "captures": "hole", "zero_phonon_line_eV": 3.32, "relaxation_energy_eV": 0.85, "mean_phonon_energy_meV": 73, "huang_rhys_factor": 11.7, "classical_barrier_to_nonradiative_capture_eV": 1.79, "emission_peak_if_radiative_eV": 2.47, "emission_width_at_300_K_eV": 0.62}}, "structure": {"cell": {"a": 7.606, "c": 2.906}, "sites": [["Si", "6h", 0.1755, 0.4061, 0.25], ["N", "2c", "1/3", "2/3", 0.25], ["N", "6h", 0.3303, 0.2991, 0.25]], "relaxed_in": "r²SCAN", "starting_structure": "a measured one from the Crystallography Open Database"}, "ground_state": {"method": "r²SCAN", "program": "our DFT code", "energy_above_hull_meV_per_atom": 0, "magnetic_order": "none"}, "notes_on_the_results": {"notes": ["Charges from +3 to −1 were calculated, in a supercell of 84 atoms whose images lie 9.6 Å apart. There, at one mean-value k-point, away from Γ, VASP relaxed 14 defect structures with PBEsol, and then, with r²SCAN, the best at each charge that the defect held. A relaxation stops, often at its first step in the second functional, once it is predicted to gain under 4 meV more in the first or 8 meV in the second, and that gain is counted. One that runs out of steps may have up to 50 meV left. The size correction (after Kumagai and Oba) uses a static permittivity of 7.7.", "VASP then relaxed the perfect cell and five of the defect's structures in HSE06, on the same lattice. The perfect cell's atoms hardly moved. The valence-band top is the perfect cell's highest level, moved by r²SCAN's step from its k-point to the true top, and the gap of 5.8 eV is HSE06's by our DFT code.", "With r²SCAN, VASP also relaxed the states that are stable or nearly so in a larger supercell, of 168 atoms whose images lie 13.2 Å apart, and corrected them likewise. That changed their energies by +0.04 eV at +2, +0.01 eV at +1, +0.03 eV at 0 and +0.04 eV at −1. HSE06 wasn't run in that cell, and its energies at those charges are given the same changes.", "As the Fermi level rises through the gap, the defect's charge goes from +1 to 0, then −1. (+1/0) lies 3.32 eV above the valence-band top and 2.45 eV below the conduction-band bottom. (0/−1) lies 3.48 eV above the valence-band top and 2.28 eV below the conduction-band bottom.", "Counting from the valence-band top, the study from r²SCAN's energies, in the same gap, has (+1/0) at 3.18 eV; (0/−1) at 3.39 eV.", "At a charge of +1, it has 9 N at 2.36 to 2.86 Å and 3 Si at 2.74 Å. At a charge of 0, with one unpaired electron and 55% of the atoms' spin on one Au, it has 9 N at 2.53 to 2.88 Å and 6 Si at 2.70 to 3.08 Å. At a charge of −1, it has 9 Si at 2.62 to 3.10 Å and 9 N at 2.65 to 2.92 Å.", "The defect's own relaxation in HSE06 gained 0.17 eV at +3, 0.03 eV at +2, 0.00 eV at +1, 0.01 eV at 0 and 0.00 eV at −1.", "At a charge of 0 the defect can capture a hole from the valence-band top, which frees 3.32 eV. The atoms then move, by 1.4 amu^½ Å in mass-weighted distance, and give 0.85 eV to phonons, so the emission peaks at 2.47 eV. Of that relaxation, 0.25 eV is the correction for the cell's size, mostly for the ions' polarisation beyond it. The motion and its forces are only those within the cell. By the forces that set off that motion, the phonons' mean energy is 73 meV, and so the Huang–Rhys factor is 12. That makes the band 0.59 eV wide at half its height in the cold, and 0.62 eV at 300 K. The two states' parabolas cross 1.8 eV up, which is the classical barrier to capture without light. Any error in HSE06's gap passes into these energies. Stiff modes rule the phonons' mean energy, so the Huang–Rhys factor is a lower bound. This isn't the light of a transition within Au's own d or f shells, which wasn't calculated. In our one test, HSE06 put the emission of C in GaN 0.6 eV too low.", "The charge 0 is stable by only 0.08 eV, which is within this method's error, so it may not be stable at all. HSE06 often makes so wide a gap too narrow, by a few tenths of an eV or, in the widest, by over 2 eV, so levels may lie further from one edge or both than is given, and one just inside the true gap may be missed.", "The functionals r²SCAN, HSE06 and DD-RSH-CAM agree that this defect can turn positive (a donor level) or negative (an acceptor level), but not on its charges: in r²SCAN and HSE06 it is stable at a charge of +1, 0 and −1; in DD-RSH-CAM at +2, +1, 0 and −1. A level counts here however deep it is, and needn't dope the crystal. Of the levels that can be compared, (+1/0) differs most: r²SCAN, HSE06 and DD-RSH-CAM put it 55%, 58% and 60% of the way up their gaps, and differ by 5% of the gap. These results aren't independent: each hybrid starts from r²SCAN's structures and spins and tries no other charge, and r²SCAN takes HSE06's band edges.", "Across a series of dopants between the atoms in this crystal, r²SCAN, HSE06 and DD-RSH-CAM mostly agree on the trend of the levels that all three give as values. Among 9 dopants, 57 pairs of those levels have the same charges and lie at least 5% of the gap apart in some functional, and all three put 56 of these pairs in the same order. That leaves out any level that one of them doesn't settle, on which they may agree less. On whether a dopant can turn positive, negative, both or neither anywhere in the gap, they agree for 9 of the 9 whose stable charges all three give."]}, "run_times": {"this_property": ["Our DFT code, r²SCAN single point (14 atoms, 72 k-points): 5 s on 4 vCPUs (AMD EPYC).", "Our DFT code, HSE06 single point with band energies (14 atoms, 63 k-points, bands at 6 k-points): 34 s on 16 vCPUs (AMD EPYC).", "Our DFT code, r²SCAN single point with band energies (14 atoms, 160 k-points, bands at 4 k-points): 6 s on 4 vCPUs (AMD EPYC).", "Our DFT code, r²SCAN DFPT Γ-point phonons, permittivity and Born charges with their ground state (14 atoms, 72 k-points, further k-points of its own for the field's response): 18 s on 16 vCPUs (AMD EPYC).", "pydefect, finite-size charge corrections, 24 runs: 2 to 4 s each on 4 vCPUs, summing to 66 s.", "Its runs, timed or not, include those on the perfect crystal, and the semilocal search for the defect's structures."]}}